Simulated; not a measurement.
{"formula": "BaCuScSeS2", "space_group": "Cmcm", "property": "refractive index and optical absorption", "method": {"name": "r²SCAN by independent particles, moved to HSE06's gap, without excitons, local fields, phonons or spin–orbit coupling", "program": "dft", "known_error": "In our tests on 54 crystals with direct gaps over 1.2 eV, it missed the refractive index measured below the gap by 3% on average, while Abbe numbers were about a quarter too high, and absorption near the edge was often only half the measured."}, "notes": ["The onsets share the error of HSE06's gap. In our tests on 80 compounds of Cu or Ag, HSE06 missed the measured gap by 0.35 eV on average, and was usually too narrow.", "Coordinates of k are in the reciprocal axes of the conventional cell.", "The remaining notes are on the crystal's structure and ground state.", "r²SCAN puts Cu's and Ag's filled d levels too high, so such a compound's gap is typically 0.6 to 1.1 eV too narrow, and can close."], "caution": "Some of these results are doubtful; see the notes after them.", "values": {"refractive_index_at_long_wavelengths": 2.58, "electronic_permittivity": 6.67, "refractive_index_at_589_nm": 2.83, "refractive_index_at_589_nm_by_polarisation": {"along a": 2.85, "along b": 2.7, "along c": 2.95}, "birefringence_at_long_wavelengths": 0.172, "birefringence_at_589_nm": 0.255, "abbe_number": null, "onset_of_direct_absorption_at_1_per_μm_eV": 2.37, "onset_above_band_gap_eV": 0.76, "onset_of_direct_absorption_at_10_per_μm_eV": 3.06, "direct_absorption_at_589_nm_per_μm": 0.58, "efficiency_of_an_ideal_solar_cell_0.5_μm_thick_by_direct_absorption_percent": 13.9}, "structure": {"cell": {"a": 3.945, "b": 13.688, "c": 10.054}, "sites": [["Ba", "4c", 0, 0.2446, 0.25], ["Cu", "4c", 0, 0.5342, 0.25], ["Sc", "4a", 0, 0, 0], ["Se", "4c", 0, 0.9292, 0.25], ["S", "8f", 0, 0.3768, 0.5571]], "relaxed_in": "r²SCAN", "starting_structure": "a calculated one from the Open Quantum Materials Database"}, "ground_state": {"method": "r²SCAN", "program": "dft", "energy_above_hull_meV_per_atom": 27, "magnetic_order": "none"}, "notes_on_the_results": {"notes": ["Every transition is moved up by 0.69 eV, which makes the least direct gap 1.80 eV, as in HSE06. The band gap in HSE06 is 1.61 eV, and without phonons nothing is absorbed between the two.", "The transition across r²SCAN's least direct gap, at the zone-boundary point k = (0, 1, 0), is forbidden or nearly so: its Kane energy 2|p|²/m is under 0.01 eV. The first transition at that point whose mean Kane energy is 1 eV or more lies 1.45 eV higher.", "Direct absorption that is under 1 per μm, but can still matter in a thick piece, begins at the least direct gap of 1.80 eV.", "Some polarisation reaches 1 per μm at 1.92 eV, and at 2.72 eV all of them do, a spread of 0.80 eV. By axis, it is first reached at 1.92 eV along a, 2.37 eV along b and 2.72 eV along c. In between, the strongest absorption falls back to 1.5 per μm, at 2.22 eV.", "Up to 9 eV, the mean ε₂, smoothed, has peaks of 9.2 at 3.6 eV, 7.9 at 5.5 eV and 7.6 at 6.6 eV.", "Light of 589 nm lies above the direct gap, so the index there is the real part of a complex one, which we haven't tested and which can change fast with the wavelength. The mean index rises by 0.2159 from 656 to 486 nm, for an Abbe number of 8.5, which doesn't count, since the crystal absorbs at or near those wavelengths.", "Sunlight (AM1.5G) offers 25.1 mA/cm² above the band gap of 1.61 eV, of which a film 500 nm thick on a mirror, with no reflection at its front, absorbs 11.7 by direct transitions. With only the radiative loss of a perfect absorber with that gap, a film's efficiency would be 13.9%."]}, "run_times": {"this_property": ["HSE06 single point with band energies (12 atoms, 81 k-points, bands at 3 k-points): 38 s on 16 vCPUs (AMD EPYC).", "r²SCAN single point with independent-particle optics, 2 runs (12 atoms, 144 k-points): 32 s (1 k-point for the optics, 38 empty bands) and 11 min (71 empty bands) on 4 vCPUs (AMD EPYC).", "Together these used 57 vCPU-minutes."]}}